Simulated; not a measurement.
{"formula": "Pd2CuZn", "space_group": "P4/mmm", "property": "plasma frequency and Fermi velocity", "method": {"name": "r²SCAN", "program": "The DFT code and BoltzTraP2 26.3.1", "known_error": "In our tests on 28 metals, its plasma frequencies missed the measured ones by 13% in the median and were mostly too high, most of all in the magnets Fe and FeSn, at 1.7 and 2.6 times the measured."}, "notes": ["BoltzTraP2 interpolated the bands from 336 irreducible k-points. The sums over the Fermi surface are at 300 K, without spin–orbit coupling. The plasma frequency is Drude's, unscreened. All electrons are taken to have one mean free path λ, which isn't calculated. Correlations that make electrons heavier are left out."], "structure": {"cell": {"a": 4.238, "c": 3.008}, "sites": [["Pd", "2e", 0, 0.5, 0.5], ["Cu", "1a", 0, 0, 0], ["Zn", "1c", 0.5, 0.5, 0]], "relaxed_in": "r²SCAN", "starting_structure": "a calculated one from the Open Quantum Materials Database"}, "values": {"plasma_frequency_eV": 5.42, "rms_fermi_velocity_1e5_m_per_s": 9.53, "resistivity_times_mean_free_path_1e-16_ohm_m2": 16.3, "lowest_plasma_frequency_eV": 5.36, "highest_plasma_frequency_eV": 5.53, "resistivity_times_mean_free_path_along_best_axis_1e-16_ohm_m2": 15.5, "resistivity_times_mean_free_path_along_worst_axis_1e-16_ohm_m2": 16.7}, "ground_state": {"method": "r²SCAN", "program": "dft", "energy_above_hull_meV_per_atom": 9, "magnetic_order": "none"}, "notes_on_the_results": {"notes": ["The plasma frequency is 5.36 eV in the ab plane and 5.53 along c, with a root mean square of 5.42. On their own k-mesh, these sums have 0.17 states per eV and atom at the Fermi level.", "The resistivity times λ is 16.7 × 10⁻¹⁶ Ω m² in the ab plane and 15.5 along c, with a harmonic mean of 16.3.", "The remaining notes are on the crystal's structure and ground state.", "The crystal lies 9 meV per atom above another structure of this formula, one from the Materials Project in space group Fm-3m."]}, "run_times": {"this_property": ["r²SCAN single point with band energies, 3 runs (4 atoms, 784 k-points): from 9 s (bands at 336 k-points) to 14 s (bands at 135 k-points) on 4 vCPUs, summing to 35 s.", "BoltzTraP2, band interpolation and Boltzmann transport, 2 runs (4 atoms, 4 bands): 9 s (135 irreducible k-points) and 9 s (336 irreducible k-points) on 4 vCPUs (AMD EPYC).", "Together these used 3.5 vCPU-minutes."]}}